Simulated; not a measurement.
{"formula": "Tl2TcBr5Cl", "space_group": "I4mm", "property": "magnetic ordering temperature, exchange couplings and magnons", "method": {"name": "r²SCAN+rVV10 fit to collinear orders' energies, with a classical Monte Carlo", "program": "The DFT code and UppASD 6.0.2", "known_error": "On insulators in our tests, it came within a quarter of the measured ordering temperature for 8 of 17, and was mostly too high."}, "notes": ["The couplings are from the energies of collinear orders, with the relaxed crystal held. 10 runs were made, in cells of up to 36 atoms. The k-meshes have 12 to 36 points.", "The magnons are from linear spin-wave theory without anisotropy.", "The Curie–Weiss temperature is much rougher than an ordering temperature, and can have the wrong sign where couplings compete.", "A coupling's neighbours are the number of such pairs that an atom of its first site has, on average.", "With the same couplings, quantum spins S would have mean-field and Curie–Weiss temperatures (S + 1)/S times as large as these classical ones.", "The values leave out spin–orbit coupling.", "The remaining notes are on the crystal's structure and ground state.", "Without a U, the gap in r²SCAN+rVV10 of a compound with moments on an open d shell can be several times too narrow.", "r²SCAN+rVV10 can choose the wrong magnetic order, or give one to a crystal that really has none."], "caution": "Some of these results are doubtful; see the notes after them.", "structure": {"cell": {"a": 7.239, "c": 9.978}, "sites": [["Tl", "4b", 0, 0.5, 0], ["Tc", "2a", 0, 0, 0.2525], ["Br", "2a", 0, 0, 0.0025], ["Br", "8c", 0.2451, 0.2451, 0.2505], ["Cl", "2a", 0, 0, 0.4886]], "relaxed_in": "r²SCAN+rVV10", "starting_structure": "a calculated one from the Alexandria database"}, "values": {"neel_temperature_K": null, "mean_field_temperature_K": 34, "curie_weiss_temperature_K": -98, "model_keeps_the_order": true, "magnon_bandwidth_meV": 11, "fastest_magnon_speed_km_per_s": 8.6, "slowest_magnon_speed_km_per_s": 1.0, "mean_spins_with_what_they_induce_μB": {"Tc": 3.0}, "chief_couplings": [{"pair": "Tc–Tc", "distance_Å": 7.15, "neighbours": 8, "spins": "opposed", "J_meV": -2.12}, {"pair": "Tc–Tc", "distance_Å": 7.24, "neighbours": 4, "spins": "parallel", "J_meV": -2.07}]}, "ground_state": {"method": "r²SCAN+rVV10", "program": "dft", "energy_above_hull_meV_per_atom": 2, "magnetic_order": "antiferromagnetic"}, "notes_on_the_results": {"notes": ["They are fitted to E = −Σ J e·e over pairs of unit vectors, so a positive J favours parallel spins. There are 2 couplings, out to 7.2 Å, which take in those of longer bonds. The fit misses the energies by 0.07 meV per spin, where those energies span 17 meV per spin.", "All of one atom's couplings add up to: Tc +8.71 meV. In such a sum each counts as positive where it favours this order. In the model, parallel spins lie 17 meV per spin above this order, with the structure held.", "In the model this order is stable against every small turn, so no spiral, canting or other order lies lower.", "In a classical Monte Carlo (UppASD) it orders at 13 K, against 34 K in mean field. In two directions or three the order has next to no stiffness against a slow twist, since its couplings are weak there, or cancel. The Monte Carlo's figure then rests on what little holds the order together, and on the shape of the sample that was simulated, so it isn't given as a value. Whether and where the real crystal orders would also depend on quantum fluctuations and on the anisotropy, which is left out."]}, "run_times": {"this_property": ["r²SCAN+rVV10 single point, 2 runs (18 atoms, 36 k-points, spin-polarised): 30 to 43 s each on 4 vCPUs (Intel Xeon).", "r²SCAN+rVV10 single point, 8 runs (spin-polarised): from 5 s (18 atoms, 32 k-points) to 29 s (36 atoms, 12 k-points) on 16 vCPUs, summing to 1.8 min.", "UppASD, classical Heisenberg Monte Carlo temperature scan with the model's ground state and spin waves (2 spins and 12 couplings per cell, supercells of some thousands of spins): 20 s on 16 vCPUs (AMD EPYC).", "Together these used 39 vCPU-minutes."]}}